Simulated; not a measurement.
{"formula": "YRhBi2", "space_group": "P4/nmm", "property": "plasma frequency and Fermi velocity", "method": {"name": "r²SCAN+rVV10", "program": "The DFT code and BoltzTraP2 26.3.1", "known_error": "In our tests on 28 metals, its plasma frequencies missed the measured ones by 13% in the median and were mostly too high, most of all in the magnets Fe and FeSn, at 1.7 and 2.6 times the measured."}, "notes": ["BoltzTraP2 interpolated the bands from 4410 irreducible k-points. The sums over the Fermi surface are at 300 K, without spin–orbit coupling. The plasma frequency is Drude's, unscreened. All electrons are taken to have one mean free path λ, which isn't calculated. Correlations that make electrons heavier are left out.", "These are the figures of the magnetic order that is given, and can change much with that order.", "The remaining notes are on the crystal's structure and ground state.", "The magnetic orders were compared without spin–orbit coupling, which is strong on Rh, and can change which is lowest."], "caution": "The crystal's structure or ground state is in some doubt; see the notes after the results.", "values": {"plasma_frequency_eV": 5.13, "rms_fermi_velocity_1e5_m_per_s": 6.98, "resistivity_times_mean_free_path_1e-16_ohm_m2": 14.4, "lowest_plasma_frequency_eV": 3.51, "highest_plasma_frequency_eV": 5.77, "resistivity_times_mean_free_path_along_best_axis_1e-16_ohm_m2": 11.7, "resistivity_times_mean_free_path_along_worst_axis_1e-16_ohm_m2": 27.5, "spin_polarisation_of_current_percent": 9}, "structure": {"origin_choice": 2, "cell": {"a": 4.535, "c": 9.467}, "sites": [["Y", "2c", 0.25, 0.25, 0.2277], ["Rh", "2a", 0.75, 0.25, 0], ["Bi", "2b", 0.75, 0.25, 0.5], ["Bi", "2c", 0.25, 0.25, 0.8352]], "relaxed_in": "r²SCAN+rVV10", "starting_structure": "a calculated one from the Alexandria database"}, "ground_state": {"method": "r²SCAN+rVV10", "program": "dft", "energy_above_hull_meV_per_atom": 54, "magnetic_order": "ferromagnetic", "kind_of_order_is_decided_in_this_method": false}, "notes_on_the_results": {"notes": ["The plasma frequency is 5.77 eV in the ab plane and 3.51 along c, with a root mean square of 5.13.", "The resistivity times λ is 11.7 × 10⁻¹⁶ Ω m² in the ab plane and 27.5 along c, with a harmonic mean of 14.4.", "The mean plasma frequency is 3.79 eV for the majority spin and 3.46 eV for the minority spin, which add in squares. In these sums the two spins have 0.24 and 0.26 states per eV and atom, with root-mean-square velocities of 7.41 and 6.55 × 10⁵ m/s. With one relaxation time, the current's spin polarisation is 9%, in favour of the majority spin.", "The remaining notes are on the crystal's structure and ground state.", "The magnetic order is undecided, since the lowest states are too close to rank with confidence. DFT often gives a metal weak moments that the real one lacks, so this one's may not be real."]}, "run_times": {"this_property": ["r²SCAN+rVV10 single point with band energies, 17 runs (8 atoms, 512 k-points, spin-polarised): from 13 s (bands at 50 k-points) to 48 s (bands at 840 k-points) on 16 vCPUs, summing to 9.5 min.", "BoltzTraP2, band interpolation and Boltzmann transport, 5 runs (8 atoms, 13 bands): from 10 s (50 irreducible k-points) to 42 s (1,680 irreducible k-points) on 4 vCPUs (AMD EPYC), summing to 99 s.", "BoltzTraP2, band interpolation and Boltzmann transport (8 atoms, 13 bands, 4,410 irreducible k-points): 2.7 min on 32 vCPUs (AMD EPYC).", "Together these used 4.1 vCPU-hours."]}}